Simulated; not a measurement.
{"formula": "AuSc5Se4", "space_group": "I4/m", "property": "Bader charges", "method": {"name": "r²SCAN, with Bader's analysis of the density", "program": "our DFT code", "known_error": "In our tests on over 100 crystals, our DFT code's and VASP's mean charges of an element differed by 0.01 e in the median, and by about 0.3 e at most, in perchlorates, where our DFT code's match a calculation with all the electrons."}, "notes": ["A Bader charge is not an oxidation state: in a salt it's usually smaller, and in an alloy it also counts how the atoms share the space.", "Our own script averages the atoms' charges, and gives any maximum of the density on a bond between two like atoms of a non-metal or metalloid to those atoms.", "Electrons between the atoms, as in an electride, count as an atom's unless the density has a maximum there.", "The values leave out spin–orbit coupling."], "structure": {"cell": {"a": 8.67, "c": 5.519}, "sites": [["Au", "2a", 0, 0, 0], ["Sc", "2b", 0, 0, 0.5], ["Sc", "8h", 0.099, 0.2953, 0], ["Se", "8h", 0.1971, 0.5968, 0]], "relaxed_in": "r²SCAN", "starting_structure": "a calculated one from the Alexandria database"}, "values": {"mean_charges_e": {"Au": -2.15, "Sc": 1.62, "Se": -1.49}, "mean_basin_volumes_Å3": {"Au": 33.4, "Sc": 11.4, "Se": 29.3}}, "ground_state": {"method": "r²SCAN", "program": "our DFT code", "energy_above_hull_meV_per_atom": 22, "magnetic_order": "none"}, "run_times": {"this_property": ["Our DFT code, r²SCAN single point with Bader charges (10 atoms, 500 k-points): 26 s on 4 vCPUs (AMD EPYC)."]}}